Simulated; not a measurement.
{"formula": "Ta2PdPt6", "space_group": "C2/m", "property": "orbital make-up of the electronic states", "method": {"name": "r²SCAN, with Löwdin's projections of the states", "program": "our DFT code", "known_error": "In our tests on 61 crystals, our DFT code and VASP agreed within 0.05 eV on a centre and 1 point on a share nine times in ten, but another choice of orbitals often changes a share by 10 to 60% of itself, and typically moves a centre by 0.1 eV, or by 0.3 for an early metal's d and 0.7 for a metal's p."}, "notes": ["Our DFT code projects the states on free atoms' orbitals, made orthogonal by Löwdin's method, and our own script averages over energy, so counts and shares are approximate.", "A shell's centre is the mean energy of the middle 80% of its filled states, over all its element's atoms, and its marks are the means around their 10% and 90% points. Its count includes its share of the bonds, so a formally empty shell has one too.", "Energies are from the Fermi level, and states are counted down to −12 eV, or −17 for Ta 5d. A shell may have gaps between its marks, so its centre is a mean and needn't be a level. Weight in a distant band can pull a mark far out, and the centre too.", "Densities of states are of both spins, and are converged to about 5%, except beside narrow peaks and in dips. Those at the Fermi level are averaged over about 0.1 eV, so beside a steep edge they take in its tail.", "The rest of the states lies in shells that aren't named, such as most elements' outer s, or in no orbital, as between the atoms. Most metals' empty p shells aren't projected on, so their neighbours' counts and shares take in part of that weight.", "These states are calculated without spin–orbit coupling, which would split Pt 5d and Ta 5d."], "values": {"filled_shells": {"Ta 5d": {"electrons_per_atom": 3.8, "centre_eV": -3.76, "lower_mark_eV": -6.5, "upper_mark_eV": -0.8}, "Pd 4d": {"electrons_per_atom": 9.2, "centre_eV": -3.88, "lower_mark_eV": -6.2, "upper_mark_eV": -1.5}, "Pt 5d": {"electrons_per_atom": 8.9, "centre_eV": -3.79, "lower_mark_eV": -6.2, "upper_mark_eV": -1.3}}, "states_at_the_fermi_level_per_eV_per_atom": 0.47, "mean_states_per_eV_per_atom_in_ranges_from_the_fermi_level": {"−1.5 to 0 eV": 0.7, "−0.3 to 0 eV": 0.51, "0 to 0.3 eV": 0.4, "0 to 1.5 eV": 0.58}, "shares_at_the_fermi_level_percent": {"Pt 5d": 50, "Ta 5d": 25, "Pd 4d": 8, "the rest": 16}, "states_at_the_fermi_level_per_eV_per_atom_of_its_element": {"Ta 5d": 0.54, "Pd 4d": 0.33, "Pt 5d": 0.36}}, "structure": {"cell": {"a": 11.991, "b": 3.89, "c": 6.347, "beta": 108.58}, "sites": [["Ta", "4i", 0.4393, 0, 0.6739], ["Pd", "2a", 0, 0, 0], ["Pt", "4i", 0.1019, 0, 0.6644], ["Pt", "4i", 0.2193, 0, 0.3368], ["Pt", "4i", 0.3358, 0, 0.9955]], "relaxed_in": "r²SCAN", "starting_structure": "a calculated one from the Alexandria database"}, "ground_state": {"method": "r²SCAN", "program": "our DFT code", "energy_above_hull_meV_per_atom": 70, "magnetic_order": "none"}, "notes_on_the_results": {"notes": ["Within 1.5 eV of the Fermi level the density of states, per eV and atom and averaged over about 0.1 eV, is highest (1.05) at the lower end of that range. Within 1.5 eV of the Fermi level it is lowest (0.38) at +0.20 eV."]}, "run_times": {"this_property": ["Our DFT code, r²SCAN single point with density of states (9 atoms, 600 k-points, 3,564-point k-mesh for the density of states): 83 s on 16 vCPUs (Intel Xeon)."]}}